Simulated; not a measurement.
{"formula": "MgS", "space_group": "R3m", "property": "Seebeck coefficient against doping and temperature", "of": {"carriers": "electrons"}, "method": {"name": "Boltzmann equation at a constant relaxation time, on HSE06's bands with spin–orbit coupling, as our own script fitted them to its levels and r²SCAN's", "program": "The DFT code and BoltzTraP2 26.3.1", "known_error": "In our only tests with gaps over 1 eV in r²SCAN, on three oxides and TiCoSb, whose gaps reach 2.2 eV, it fell short of all 14 measured coefficients, typically by a third. Our checks add no k-points between the lines that a note describes, so a value can occasionally be off by several times what they show, above all where many bands cross near an edge, as in a supercell."}, "notes": ["Each mass is that of one parabolic band with as many electrons and the same conductivity or Seebeck coefficient.", "The values without an axis are for grains of all orientations side by side.", "While one sign of carrier conducts, the coefficient depends on how the relaxation time changes with energy, and not on its length. The second set of values has scattering in proportion to the density of states, which in doped crystals missed measurements by more, nearly always falling short, and sometimes had the wrong sign.", "Doping only moves the Fermi level in the static crystal's bands, which is crude at 10²¹ per cm³. Phonon drag and polarons are left out, and whether the crystal can be so doped or so heated isn't calculated.", "The remaining notes are on the crystal's structure and ground state.", "The gap in r²SCAN is typically 20 to 30% too narrow, by our tests."], "caution": "Some of these results are doubtful; see the notes after them.", "structure": {"cell": {"a": 4.011, "c": 58.633}, "sites": [["Mg", "3a", 0, 0, 0], ["Mg", "3a", 0, 0, 0.111], ["Mg", "3a", 0, 0, 0.222], ["Mg", "3a", 0, 0, 0.389], ["Mg", "3a", 0, 0, 0.611], ["Mg", "3a", 0, 0, 0.8334], ["S", "3a", 0, 0, 0.0419], ["S", "3a", 0, 0, 0.1529], ["S", "3a", 0, 0, 0.2639], ["S", "3a", 0, 0, 0.4308], ["S", "3a", 0, 0, 0.6529], ["S", "3a", 0, 0, 0.8751]], "relaxed_in": "r²SCAN", "starting_structure": "a calculated one from the Alexandria database"}, "values": {"net_doping_per_cm3": [1e+18, 1e+19, 1e+20, 1e+21], "seebeck_coefficient_microvolt_per_K": {"300 K": [-326, -145, -36, null], "600 K": [-414, -223, -74, null], "900 K": [-471, -276, -118, null]}, "seebeck_coefficient_with_scattering_by_density_of_states_microvolt_per_K": {"300 K": [-281, -108, -18, null], "600 K": [-366, -178, -37, null], "900 K": [-415, -222, -55, null]}, "seebeck_coefficient_by_axis_microvolt_per_K": {"a": {"300 K": [-326, -145, -39, null], "600 K": [-415, -224, -79, null], "900 K": [-474, -281, -125, null]}, "c": {"300 K": [-325, -145, -29, null], "600 K": [-412, -220, -63, null], "900 K": [-463, -268, -102, null]}}, "conductivity_over_relaxation_time_1e18_per_ohm_m_s": {"300 K": [0.1, 1.0, 9.0, null], "600 K": [0.099, 0.98, 8.7, null], "900 K": [0.094, 0.93, 8.3, null]}, "conductivity_over_relaxation_time_by_axis_1e18_per_ohm_m_s": {"a": {"300 K": [0.1, 1.0, 9.1, null], "600 K": [0.099, 0.98, 8.9, null], "900 K": [0.095, 0.94, 8.6, null]}, "c": {"300 K": [0.1, 1.0, 8.7, null], "600 K": [0.099, 0.97, 8.1, null], "900 K": [0.092, 0.9, 7.5, null]}}, "fermi_level_above_the_conduction_band_bottom_eV": {"300 K": [-0.03, 0.05, 0.27, null], "600 K": [-0.12, 0.02, 0.26, null], "900 K": [-0.23, -0.04, 0.24, null]}, "conductivity_mass_in_electron_masses": {"300 K": [0.27, 0.28, 0.31, null], "600 K": [0.29, 0.29, 0.33, null], "900 K": [0.3, 0.3, 0.34, null]}, "seebeck_mass_in_electron_masses": {"300 K": [0.27, 0.27, 0.26, null], "600 K": [0.27, 0.27, 0.28, null], "900 K": [0.28, 0.28, 0.32, null]}, "highest_power_factor_over_relaxation_time_1e10_W_per_m_K2_s": {"300 K": 2.6, "600 K": 11, "900 K": 22}, "doping_at_that_power_factor_per_cm3": {"300 K": 3e+20, "600 K": 3e+20, "900 K": 4e+20}, "seebeck_coefficient_at_that_power_factor_microvolt_per_K": {"300 K": -35, "600 K": -67, "900 K": -93}, "with_a_coefficient_of_at_least_100_microvolt_per_K": {"highest_power_factor_over_relaxation_time_1e10_W_per_m_K2_s": {"300 K": 2.1, "600 K": 5.7, "900 K": 14}, "doping_at_that_power_factor_per_cm3": {"300 K": 1e+19, "600 K": 3e+19, "900 K": 2e+20}, "seebeck_coefficient_at_that_power_factor_microvolt_per_K": {"300 K": -135, "600 K": -138, "900 K": -100}}, "gap_of_these_bands_eV": 4.51}, "ground_state": {"method": "r²SCAN", "program": "dft", "energy_above_hull_meV_per_atom": 29, "magnetic_order": "none"}, "notes_on_the_results": {"notes": ["The bands are r²SCAN's, corrected by a fit to HSE06's own levels at 40 k-points. Near the edges the fit misses a point that is left out of it by about 1 meV, on average.", "The bands have a gap of 4.51 eV, against a gap of 4.12 eV in r²SCAN with spin–orbit coupling.", "The sums count the calculated bands' states within 1.2 eV of the band edges, with BoltzTraP2's limit on the Fermi function's argument (fd._FD_XMAX) set to 60. For the second set, our script finds the mean squared velocity at each energy in bins of 0.005 meV, on up to eight randomly shifted k-meshes.", "BoltzTraP2 interpolated the bands from 515 k-points that symmetry leaves distinct, and misses further points near the edges by about 1 meV. The crystal's lattice planes lie up to 19.5 Å apart, so each k-point near a band edge was put on a line of 16 across the zone, at right angles to those planes. As a check, the sums were repeated with lines of half as many, and with a Fourier series that is smoother from one line to the next, each time with other random shifts. That changes the given tables of Seebeck coefficients and conductivities by 2% or less, with a coefficient's size taken as at least 86 μV/K and at most 500.", "A null Seebeck coefficient at one doping is where the Fermi level would lie over 0.5 eV beyond the gap, which wasn't calculated.", "The highest power factor is sought among the dopings of 10¹⁷ to 10²¹ per cm³ that give the coefficient the carriers' own sign, and leave the Fermi level within 0.5 eV of the gap. At 300, 600 and 900 K it is still rising at one of those limits. At 300, 600 and 900 K its coefficient is under 100 μV/K in size, so the carriers' own conduction of heat would leave a poor thermoelectric.", "The remaining notes are on the crystal's structure and ground state.", "The crystal lies 29 meV per atom above another structure of this formula, a measured one (COD 9008672) in space group Fm-3m."]}, "run_times": {"this_property": ["r²SCAN+SOC single point with band energies, 4 runs (12 atoms, 49 k-points): from 9 s (bands at 4 k-points) to 14 s (bands at 56 k-points) on 16 vCPUs, summing to 44 s.", "Gaussian-process model of a hybrid's correction to the bands, 3 runs: 1 to 2 s each on 4 vCPUs (AMD EPYC), summing to 4 s.", "HSE06+SOC single point with band energies, 2 runs (12 atoms, 16 k-points, light settings): 3.2 min (bands at 16 k-points) and 6.9 min (bands at 20 k-points) on 16 vCPUs.", "r²SCAN+SOC single point with band energies, 4 runs (12 atoms, 49 k-points, bands at 116 k-points): 85 s to 1.9 min each on 16 vCPUs (Intel Xeon), summing to 6.6 min.", "BoltzTraP2, band interpolation and Boltzmann transport, 3 runs (12 atoms, 36 bands): from 27 s (263 irreducible k-points) to 76 s (515 irreducible k-points) on 4 vCPUs (AMD EPYC), summing to 2.7 min.", "Together these used 4.8 vCPU-hours."]}}